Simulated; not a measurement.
{"formula": "BaTcO3", "space_group": "P6_3/mmc", "property": "a calculation that gave no result", "of": {"calculation": "magnetocrystalline anisotropy", "settings": {"functional": "r2SCAN", "self-consistent": false}}, "method": {"name": "magnetocrystalline anisotropy, for the crystal as relaxed in r²SCAN", "program": "dft"}, "notes": ["The remaining notes are on the crystal's structure and ground state.", "r²SCAN can choose the wrong magnetic order, or give one to a crystal that really has none."], "caution": "The crystal's structure or ground state is in some doubt; see the notes after the results.", "structure": {"cell": {"a": 5.773, "c": 14.093}, "sites": [["Ba", "2b", 0, 0, 0.25], ["Ba", "4f", "1/3", "2/3", 0.0921], ["Tc", "2a", 0, 0, 0], ["Tc", "4f", "1/3", "2/3", 0.6583], ["O", "6h", 0.5109, 0.0218, 0.25], ["O", "12k", 0.1654, 0.3308, 0.5807]], "relaxed_in": "r²SCAN", "starting_structure": "a calculated one from the Materials Project"}, "ground_state": {"method": "r²SCAN", "program": "dft", "energy_above_hull_meV_per_atom": 0, "magnetic_order": "antiferromagnetic"}, "notes_on_the_results": {"notes": ["The anisotropy is not settled, since the spins' response to spin–orbit coupling could not be solved in second variation. Self-consistent runs, which don't need that response, weren't made.", "The remaining notes are on the crystal's structure and ground state.", "Without a U, the gap in r²SCAN of a compound with moments on an open d shell can be several times too narrow."]}, "run_times": {"this_calculation": ["r²SCAN single point with force-theorem magnetic anisotropy, stopped by an error (30 atoms, 32 k-points, spin-polarised): 55 s on 16 vCPUs (AMD EPYC).", "r²SCAN single point (30 atoms, 32 k-points, spin-polarised): 58 s on 4 vCPUs (AMD EPYC).", "pymatgen, Ewald sums of magnetic dipoles: 1 s on 4 vCPUs (AMD EPYC).", "Together these used 19 vCPU-minutes."]}}